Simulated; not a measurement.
{"film": "amorphous Ga–Zn oxide (Ga:Zn = 5:1)", "defect": "one H in an oxygen vacancy", "method": "Plane-wave PAW DFT in VASP 6.6.1, with the potentials In_d, Ga_d_GW, Zn, O and H, at 450 eV, in a periodic amorphous cell of about 72 metal atoms, made self-consistent at the one k-point (¼, ¼, ¼). Each run begins with a rough one in PBEsol, which in a charged cell gives a BRMIX warning, as it starts from neutral atoms. Every run is a single point at a structure that r²SCAN relaxed in our DFT code, in a cell that a learned potential had quenched. A defect's structure is a minimum from a search about one site. It needn't be the lowest there, nor its charge the stable one. The cell has one defect for about 100 O, and a uniform background cancels any charge. Its O are matched to the perfect film's by the least movement, which also names any vacant site, and a distance from the defect is from the nearest of that site and its H. r²SCAN and LAK are meta-GGAs, and HSE06 is a screened hybrid. A shift is a core electron's binding energy, as XPS sees it, less its element's mean in the perfect cell. An initial-state shift has no hole, and is that of the depth of r²SCAN's 1s level, for the metals too. A shift with the hole comes from the cost in total energy of taking an electron from one atom's O 1s, In 3d, Ga 2p or Zn 2p shell and out of the cell, while the valence electrons relax, without spin, and the atoms and the other core electrons are held. That cost less the 1s level's depth is set against its mean over eight O, or two atoms of that metal, drawn at random from the perfect cell, and the difference is added to the initial-state shift. A defect's cell is aligned with the perfect one on the levels of the half of the atoms that lie furthest from the defect. The atoms described are any hydroxyl's O, the nearest metal to any H on metal and, where electrons are trapped, the nearby metal or pair of metals whose spheres gain most s electrons in r²SCAN. Beside an H, those must also match the metals that hold the electrons in our DFT code. If that leaves no O or no metal, the most changed one is added, which is that within 4 Å whose 1s level the defect moves most, up or down. In, Ga and Zn count as bonded to O within 2.65, 2.35 and 2.5 Å, and to H within 2.45, 2.2 and 2.25, and H to O within 1.3.", "film's_making": "The film is modelled by 8 cubic, periodic and stoichiometric cells of 174 atoms, with no surface and no hydrogen of their own. A learned potential cooled each from a melt, at 10 K/ps from 1,900 to 700 K, at no pressure. r²SCAN relaxed the cells to zero pressure, though a cube keeps a shear stress of about 1 GPa, and aged them: it put a vacancy (neutral, and +2) or a proton at each O, or a hydride beside each metal atom, relaxed, undid that and relaxed again, and kept any form that was over 0.04 eV lower with no O–O or metal–metal bond. A wider search can still find lower ones. A sputtered or ALD film isn't made so, and its structure may differ.", "known_errors": "An initial-state shift can have the wrong sign beside a defect: in our first 450 or so defects, r²SCAN's hole added 0.4 to 1.0 eV at a hydroxyl, and took 0.3 to 1.0 eV from a metal with trapped electrons, 0.2 ± 0.1 from a hydride's metal and 0.1 ± 0.2 from an O beside a vacancy. Beside a charged defect that was alone, with no free carriers, the shifts would be roughly 0.2 eV higher for each positive charge and lower for each negative one, which can be 100% of them, and that isn't added. The few drawn atoms leave the zero of the shifts with a hole unsure by about 0.04 eV, or 8% of a shift of 0.5 eV. In five defects' cells, a cutoff of 600 eV or four k-points moved r²SCAN's shifts by at most 0.01 eV, or 2% of their mean size. Between gases, such shifts were within about 5% of those of PySCF with all electrons, though each metal had only two or three gases. No larger cell was tried, and no second code has repeated a film.", "lab_check": "Against hydroxyls' measured O 1s shifts in eight crystalline hydroxides and oxyhydroxides, r²SCAN's were 14% (0.16 eV) off on average, mostly too small, which passes our bar of 25%. LAK's and HSE06's were 12% off. In amorphous InGaZnO₄, ZnGa₂O₄ and ZnAl₂O₄, seven separations of O 1s from a metal's line, less the same in that metal's own oxide, were 92% (0.23 eV) off in r²SCAN, which misses that bar, though the sources themselves scatter by 0.1 to 0.3 eV. The shifts of metal–metal bonds in GaSe and InSe had the right sign and were 33% too small, but are too few for a test. No shift at a vacancy or a hydride was checked.", "series": "XPS shifts: single H atoms in oxygen vacancies in amorphous Ga–Zn oxide (Ga:Zn = 5:1)", "cell": {"name": "cell 6, site 142", "atoms_with_no_defect": "Ga60 Zn12 O102", "side_Å": 12.78, "film's_density_g/cm³": 5.2}, "charge": "−1", "hydrogen_is": "H on metal", "metals_about_the_vacant_site_in_the_perfect_film": "Ga3", "atoms_within_4_Å_of_the_defect_or_described_below,_by_their_numbers_in_this_cell,_xyz_in_Å": "the vacant site: -0.57 -0.49 -1.86; H 173: 0.00 0.00 0.00; Ga 15: 0.00 -1.38 -2.37; Ga 8: -1.25 0.55 0.71; Ga 13: -1.20 0.84 -2.32; Ga 4: 0.65 -1.96 0.80; O 82: 2.07 -0.85 0.43; O 115: -1.46 1.90 -0.67; O 127: -0.74 -1.44 1.90; O 123: 0.20 -2.71 -0.87; O 101: -1.32 -2.72 -3.01; O 165: -3.12 0.40 -2.20; O 154: 1.78 -1.46 -2.95; O 139: 1.98 2.00 0.41; O 150: -1.22 1.21 2.48; O 132: -2.93 -0.26 0.67; O 162: -0.62 2.08 -3.56; Ga 9: 3.09 0.56 -0.13; Ga 7: -1.55 -3.81 -1.50; Zn 64: 2.76 -0.41 2.27; O 164: -2.46 -2.97 -0.04; Ga 11: -2.64 -2.03 1.59; O 90: 1.73 0.84 3.19; Ga 26: 1.85 2.35 2.24; O 98: -2.09 -1.13 -5.22; Ga 35: -1.12 -0.34 3.61; Ga 5: -2.69 -2.54 -4.27; Ga 52: -4.07 0.45 -0.56; O 114: 0.49 0.05 -5.56; O 97: 1.85 2.61 -2.27; Ga 40: 1.77 3.51 -0.66", "about_this_form": ["A wider search in r²SCAN has since found a lower form at this site and charge.", "Its H is bonded as at charge +1, and metals nearby trap the two further electrons. Except in Ga-rich films with no In, such forms nearly always lie over their site's form at +1 in HSE06, even with the Fermi level at the conduction edge.", "The film doesn't go back once this defect is undone, so its changes include a lasting rearrangement."], "atoms": [{"line": "O 1s of atom 115", "is": "the most changed O within 4 Å", "neighbours_(and_how_many_O_each_metal_has)": "Ga at 1.84 Å (4 O), Ga at 1.94 Å (3 O), Ga at 1.98 Å (3 O)", "from_the_defect_Å": 2.49, "in_the_perfect_film": "Ga at 1.86 Å (4 O), Ga at 1.90 Å (4 O), Ga at 1.93 Å (4 O)", "moved_from_there_Å": 0.28, "initial-state_shift_in_r²SCAN_eV": 0.19, "of_which_the_change_from_the_perfect_film_eV": -1.05, "shift_with_the_hole_eV": {"r²SCAN": 0.09, "LAK": 0.11, "HSE06": 0.1}}, {"line": "Ga 2p of atom 8", "is": "the nearest metal to an H on metal", "neighbours": "O at 1.87, 1.89 and 1.94 Å; H at 1.54 Å; nearest metal Ga at 3.04 Å", "from_the_defect_Å": 1.54, "in_the_perfect_film": "O at 1.83, 1.84, 1.85 and 1.86 Å; nearest metal Ga at 2.92 Å", "moved_from_there_Å": 0.58, "initial-state_shift_in_r²SCAN_eV": 0.09, "of_which_the_change_from_the_perfect_film_eV": -0.53, "shift_with_the_hole_eV": {"r²SCAN": -0.07, "LAK": -0.07, "HSE06": -0.09}}, {"line": "Ga 2p of atom 15", "is": "a metal with a share of the trapped electrons", "neighbours": "O at 1.87, 1.99 and 2.01 Å; nearest metal Ga at 2.53 Å", "from_the_defect_Å": 1.18, "in_the_perfect_film": "O at 1.82, 1.87, 1.89 and 1.94 Å; nearest metal Ga at 2.87 Å", "moved_from_there_Å": 0.93, "s_electrons_gained_in_r²SCAN": 0.11, "initial-state_shift_in_r²SCAN_eV": 0.08, "of_which_the_change_from_the_perfect_film_eV": -0.13, "shift_with_the_hole_eV": {"r²SCAN": -0.3, "LAK": -0.33, "HSE06": -0.31}}, {"line": "Ga 2p of atom 13", "is": "a metal with a share of the trapped electrons", "neighbours": "O at 1.85, 1.98 and 1.98 Å; nearest metal Ga at 2.53 Å", "from_the_defect_Å": 1.54, "in_the_perfect_film": "O at 1.80, 1.85, 1.90 and 1.93 Å; nearest metal Ga at 3.19 Å", "moved_from_there_Å": 0.39, "s_electrons_gained_in_r²SCAN": 0.09, "initial-state_shift_in_r²SCAN_eV": 0.12, "of_which_the_change_from_the_perfect_film_eV": -0.23, "shift_with_the_hole_eV": {"r²SCAN": -0.26, "LAK": -0.29, "HSE06": -0.27}}], "other_atoms_within_4_Å": {"columns": "the atom (and its neighbours), its distance from the defect in Å, its initial-state shift in r²SCAN, and the change in that from the perfect film, in eV", "rows": ["Ga 4 (4 O) 2.21 0.35 0.64", "O 82 (Ga2Zn) 2.28 -0.15 0.15", "O 127 (Ga3) 2.50 0.08 -0.28", "O 123 (Ga3Zn, was Ga2Zn) 2.54 0.41 0.95", "O 101 (Ga3) 2.62 0.00 0.21", "O 165 (Ga3) 2.73 0.13 -0.42", "O 154 (Ga2Zn) 2.76 -0.51 -0.12", "O 139 (Ga3) 2.84 0.84 0.22", "O 150 (Ga3) 3.02 0.61 -0.41", "O 132 (Ga3) 3.02 0.10 -0.13", "O 162 (Ga3, was Ga2) 3.09 -0.53 -0.12", "Ga 9 (4 O) 3.14 0.61 0.47", "Ga 7 (5 O) 3.47 -0.12 0.42", "Zn 64 (4 O, was 5 O) 3.60 0.38 0.32", "O 164 (Ga3) 3.61 -0.31 0.17", "Ga 11 (6 O) 3.70 0.06 -0.21", "O 90 (GaZn2) 3.73 -0.55 0.04", "Ga 26 (4 O) 3.73 -0.05 0.04", "O 98 (Ga3) 3.75 -1.01 -1.03", "Ga 35 (5 O, was 4 O) 3.80 0.21 -0.19", "Ga 5 (4 O) 3.81 -0.08 -0.43", "Ga 52 (4 O) 3.85 0.07 0.00", "O 114 (Ga2Zn2) 3.89 -0.58 -0.13", "O 97 (Ga3) 3.93 0.51 0.05", "Ga 40 (4 O) 3.99 0.46 0.06"]}, "initial-state_shifts_in_r²SCAN_of_the_cell's_101_O": {"mean_change_from_the_perfect_film_of_the_16_within_4_Å_eV": -0.12, "greatest_eV": {"here": 1.23, "at_the_same_sites_in_the_perfect_film": 1.24}, "number_over_+0.8_eV": {"here": 2, "at_the_same_sites_in_the_perfect_film": 4}}, "rough_addition_to_the_shifts_beside_the_defect_if_it_were_alone,_with_no_background_or_free_carriers,_as_a_point_charge_in_the_film's_calculated_static_permittivity_eV": -0.24, "mean_seconds_for_one_hole_on_16_vCPUs,_with_the_last_two_starting_from_r²SCAN's_orbitals": {"the start in PBEsol": 327, "r²SCAN": 394, "LAK": 392, "HSE06": 3096}, "run_times": ["r²SCAN ground state, with core levels and field gradients, in VASP, 2 runs (174 atoms): 408 to 596 s each on 16 vCPUs (AMD EPYC).", "single points with a core hole in r²SCAN, then LAK, then HSE06, in VASP, 4 runs (174 atoms): 3,853 to 4,895 s each on 16 vCPUs (AMD EPYC).", "LAK ground state, with core levels and field gradients, in VASP (174 atoms): 632 s on 16 vCPUs (AMD EPYC).", "HSE06 ground state, with core levels and field gradients, in VASP (174 atoms): 3,451 s on 16 vCPUs (Intel Xeon)."]}